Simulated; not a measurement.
{"formula": "Sm2O3", "space_group": "C2/m", "property": "an error bar on a formation energy", "method": {"name": "BEEF-vdW's ensemble, starting from the crystal as relaxed in r²SCAN", "program": "VASP 6.6.1", "settings": {"compare": "elements"}, "run_in": "BEEF-vdW", "as_run": ["Energies in BEEF-vdW, by VASP. Each spread is one standard deviation over its ensemble of functionals, with the structures and densities held.", "The crystal was relaxed again in BEEF-vdW, and its volume grew by 3.2%."], "by_quantity": ["formation energy: BEEF-vdW, with its ensemble's spread"], "in_general": "The crystal, its elements and competing phases are relaxed in BEEF-vdW, a trained functional with an ensemble of variants (Wellendorff et al., 2012). Of our 124 nonmagnetic compounds, 65% had a measured enthalpy within one spread. BEEF-vdW's formation enthalpies were 0.18 eV per atom too shallow for insulators, 0.12 for carbides, nitrides and borides, and about right for intermetallics. The spread misses errors that all variants share, as in NiO. VASP gives the energies, their parts, forces and stresses, and ASE makes the ensemble's members from the parts. Our own scripts step the structures to their minima, take differences between phases, and work out the members' spread and shares.", "caveats": ["Our PAW files hold the 4f electrons of Sm in the core, as those of a trivalent ion, so its 4f moments and levels are left out unless a method treats that shell by name."]}, "notes": ["Energies in BEEF-vdW, by VASP. Each spread is one standard deviation over its ensemble of functionals, with the structures and densities held.", "It wasn't set against any competing phase."], "structure": {"cell": {"a": 14.233, "b": 3.614, "c": 8.856, "beta": 99.92}, "sites": [["Sm", "4i", 0.1348, 0, 0.4879], ["Sm", "4i", 0.1904, 0, 0.1377], ["Sm", "4i", 0.4663, 0, 0.188], ["O", "2a", 0, 0, 0], ["O", "4i", 0.027, 0, 0.6558], ["O", "4i", 0.2963, 0, 0.3744], ["O", "4i", 0.3248, 0, 0.0279], ["O", "4i", 0.3712, 0, 0.7155]], "relaxed_in": "r²SCAN", "starting_structure": "a measured one from the Crystallography Open Database"}, "values": {"formation_energy_in_BEEF-vdW_in_eV_per_atom": -3.438, "spread_of_the_formation_energy_over_BEEF-vdW's_ensemble_in_eV_per_atom": 0.314}, "notes_on_the_results": {"notes": ["The crystal was relaxed again in BEEF-vdW, and its volume grew by 3.2%.", "Formation energy: −3.438 eV per atom, with a spread of 0.314, from rhombohedral Sm (space group R-3m) and O₂ molecules."], "on_the_method": {"uncertainty_of_the_calculation": {"formation energy": "0.31 eV per atom"}}}, "run_times": {"this_calculation": ["VASP, BEEF-vdW single point, 2 runs (15 atoms): 17 s (25 k-points, light settings) and 1.9 min (108 k-points) on 32 vCPUs.", "The learned potential PET-OMat, finite-difference Hessian to precondition DFT's relaxation (15 atoms): 10 s on 4 vCPUs (Intel Xeon).", "VASP, BEEF-vdW relaxation (15 atoms, 25 k-points, 3 steps): 1.7 min on 32 vCPUs (AMD EPYC).", "VASP, BEEF-vdW single point with its error ensemble (15 atoms, 108 k-points): 1.9 min on 32 vCPUs (AMD EPYC).", "VASP, BEEF-vdW single point with its error ensemble, 2 runs: 51 s (3 atoms, 1,250 k-points) and 4.4 min (2 atoms, 1 k-point, spin-polarised) on 16 vCPUs (AMD EPYC).", "Together these used 4.5 vCPU-hours."]}}